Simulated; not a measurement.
{"formula": "Ca3OsO6", "space_group": "P2_1/c", "property": "orbital make-up of the electronic states", "method": {"name": "r²SCAN, with Löwdin's projections of the states", "program": "our DFT code", "known_error": "In our tests on 61 crystals, our DFT code and VASP agreed within 0.05 eV on a centre and 1 point on a share nine times in ten, but another choice of orbitals often changes a share by 10 to 60% of itself, and typically moves a centre by 0.1 eV, or by 0.3 for an early metal's d and 0.7 for a metal's p."}, "notes": ["Our DFT code projects the states on free atoms' orbitals, made orthogonal by Löwdin's method, and our own script averages over energy, so counts and shares are approximate.", "A shell's centre is the mean energy of the middle 80% of its filled states, over all its element's atoms, and its marks are the means around their 10% and 90% points. Its count includes its share of the bonds, so a formally empty shell has one too.", "What a shell has below the lowest energy that is counted, as in the 2s bands of N, O and F, is left out, so its count can be short.", "Energies are from the valence-band top, and states are counted down to −12 eV. A shell may have gaps between its marks, so its centre is a mean and needn't be a level. Weight in a distant band can pull a mark far out, and the centre too.", "The shares of the highest filled and the lowest empty state are means over any states that are degenerate with them. Those within 0.3 eV can differ, since a flatter band nearby can outweigh that state.", "The rest of the states lies in shells that aren't named, such as most elements' outer s, or in no orbital, as between the atoms. Most metals' empty p shells aren't projected on, so their neighbours' counts and shares take in part of that weight.", "The empty d shell of Ca is projected on for the shares, and not for the counts.", "The d shell of Ca is wide enough to take in part of the neighbours' states, so its weight in the filled states can be too high.", "These states are calculated without spin–orbit coupling, which would split Os 5d.", "The remaining notes are on the crystal's structure and ground state.", "The measured crystal that matches it was made under high pressure, and may be only metastable at normal pressure.", "The magnetic orders were compared without spin–orbit coupling, which is strong on Os, and can change which is lowest.", "r²SCAN can choose the wrong magnetic order, or give one to a crystal that really has none."], "caution": "The crystal's structure or ground state is in some doubt; see the notes after the results.", "structure": {"cell": {"a": 5.531, "b": 5.797, "c": 9.658, "beta": 124.6}, "sites": [["Ca", "2a", 0, 0, 0], ["Ca", "4e", 0.2249, 0.0614, 0.7447], ["Os", "2d", 0.5, 0, 0.5], ["O", "4e", 0.1603, 0.1811, 0.4434], ["O", "4e", 0.2654, 0.7261, 0.4321], ["O", "4e", 0.3889, 0.0478, 0.2745]], "relaxed_in": "r²SCAN", "starting_structure": "a measured one from the Crystallography Open Database"}, "values": {"filled_shells": {"Os 5d": {"electrons_per_atom": 5.0, "centre_eV": -5.3, "lower_mark_eV": -6.5, "upper_mark_eV": -0.2}, "O 2p": {"electrons_per_atom": 5.1, "centre_eV": -3.39, "lower_mark_eV": -6.1, "upper_mark_eV": -1.8}}, "shares_within_0.3_eV_of_the_valence_band_top_percent": {"Os 5d": 47, "O 2p": 45, "Ca 3d": 5, "the rest": 3}, "shares_within_0.3_eV_of_the_conduction_band_bottom_percent": {"Os 5d": 47, "O 2p": 46, "Ca 3d": 4, "the rest": 3}, "shares_of_the_highest_filled_state_percent": {"O 2p": 47, "Os 5d": 45, "Ca 3d": 4, "the rest": 3}, "shares_of_the_lowest_empty_state_percent": {"Os 5d": 49, "O 2p": 43, "Ca 3d": 5, "the rest": 3}}, "ground_state": {"method": "r²SCAN", "program": "our DFT code", "energy_above_hull_meV_per_atom": 0, "magnetic_order": "antiferromagnetic"}, "notes_on_the_results": {"notes": ["The remaining notes are on the crystal's structure and ground state.", "The ground state's band edges weren't searched for again with spin–orbit coupling, so its gap with that may be too wide.", "Without a U, the gap in r²SCAN of a compound with moments on an open d shell can be several times too narrow."]}, "run_times": {"this_property": ["Our DFT code, r²SCAN single point with density of states, 2 runs (40 atoms, 80 k-points, 360-point k-mesh for the density of states, spin-polarised): 2.7 to 3.0 min each on 16 vCPUs (AMD EPYC).", "Of these, the runs added for the analysis of the shells (methods run: r²SCAN) used 43 vCPU-minutes.", "Of these, the runs added for the analysis of the band edges (methods run: r²SCAN) used 47 vCPU-minutes.", "A calculation may also rest on runs that weren't added for it."]}}